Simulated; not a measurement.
{"material": "amorphous Ta₇₀Nb₁₈Bi₁₂ oxide", "family": "optical oxide films and glasses", "design": {"base": "Ta", "second": "Nb", "second_percent": 18, "third": "Bi", "third_percent": 12, "fourth": null, "fourth_percent": 0}, "nominal_atomic_percent": {"Bi": 3.55, "Nb": 5.33, "O": 70.41, "Ta": 20.71}, "method": "One cell of this glass, which learned potentials quenched from the melt and DFT then relaxed. One cell's values scatter about the glass's. Springs kept the hot anions from pairing. So fast a quench leaves more disorder than a real glass has, and the composition may really crystallise or unmix. VASP then calculated the cells in r²SCAN+rVV10 at one k-point, without spin. A cell counts as relaxed if no force is over 0.15 eV/Å. A learned potential proposes how the ions follow a strain or a field, and directions in which it slides are pinned. That can leave one cell's modulus a fifth too high. The moduli are Voigt's averages, an upper bound. Neighbours are counted within 1.32 times the cation's usual distance to its three nearest anions, and their means are over the cations. The mean bond length averages each kind of bond's median. The formation energy is from the elements' crystals and molecules, whose runs had their own cutoff and k-meshes, with no correction. The electrons' responses are plain r²SCAN's. The spectrum is of independent electrons on a finer mesh, with the empty bands raised by HSE06's shift. Tauc's line is fitted where α is 30,000 to 200,000 per cm, and no gap is given where it ends well below the cells' lowest transitions. The index is at 633 nm, from ε∞ in a finite field, with that spectrum's dispersion.", "check_against_measurements": {"summary": "Against measurements on dense films and bulk glasses of oxides and oxynitrides, this method's mean error, and its root-mean-square error in a change, were: density 1% low and 5% (45 cases); Young's modulus 18% low and 21% (29 cases); index 1% high and 3% (34 cases); dielectric constant κ 3% low and 37% (76 cases); Tauc gap 13% low and 23% (31 cases, and 1 with no value). Over amorphous materials of all sorts, they were 1% high and 2% for 50 bond lengths, and 1% high and 13% for 53 coordination numbers. No formation energy or thermal conductivity was compared.", "properties": {"density": {"bar": "met", "least_change_taken_as_resolved": "12%"}, "Young's modulus": {"bar": "missed, with an error in a change of 21% (23% among films), against a bar of 11% and 64% for predicting no change", "least_change_taken_as_resolved": "26%"}, "refractive index": {"bar": "missed, with an error in a change of 4.1% among films, against a bar of 3.5% and 19% for predicting no change", "least_change_taken_as_resolved": "7%"}, "dielectric constant κ": {"bar": "missed, with an error in a change of 37% (45% among films), against a bar of 15% and 90% for predicting no change", "least_change_taken_as_resolved": "57%"}, "Tauc gap": {"bar": "missed, with an error in a change of 23%, against a bar of 9% and 39% for predicting no change", "least_change_taken_as_resolved": "26%"}, "mean bond length": {"bar": "missed, with an error in a change of 2.7% among films, against a bar of 2% and 22% for predicting no change", "least_change_taken_as_resolved": "4%"}, "mean coordination number": {"bar": "missed, with an error in a change of 13% (15% among films), against a bar of 10% and 69% for predicting no change", "least_change_taken_as_resolved": "17%"}}}, "atoms_in_the_cell": {"Bi": 4, "Nb": 5, "O": 71, "Ta": 21}, "density_g_per_cm3": 7.179, "youngs_modulus_gpa": 83.009, "mean_coordination": 5.767, "mean_bond_length_angstrom": 2.035, "formation_energy_ev_per_atom": -2.85, "static_dielectric_constant": 20.432, "refractive_index": 2.162, "tauc_gap_ev": 4.165, "bulk_modulus_gpa": 55.826, "shear_modulus_gpa": 33.146, "electronic_dielectric_constant": 4.459, "hse06_gap_between_levels_at_gamma_ev": 3.7, "failures": [], "structure_from_the_learned_potential": {"cubic_cell_side_angstrom": 11.411, "positions_angstrom": {"Bi": [[7.315, 8.031, 6.677], [4.959, 2.865, 6.63], [3.985, 7.181, 1.573], [3.5, 10.416, 11.264]], "Nb": [[10.744, 8.614, 9.322], [2.604, 2.335, 0.63], [9.337, 7.613, 3.565], [10.787, 2.659, 0.785], [6.459, 0.713, 9.272]], "O": [[11.061, 1.829, 5.349], [8.496, 2.09, 7.206], [3.659, 8.074, 10.715], [2.629, 7.991, 3.099], [3.919, 4.58, 5.463], [5.628, 6.76, 6.854], [6.203, 0.12, 2.392], [7.833, 8.907, 2.835], [4.991, 9.153, 1.691], [5.764, 11.402, 7.692], [1.166, 8.469, 9.828], [8.88, 7.77, 9.271], [7.115, 8.348, 0.245], [3.113, 3.742, 1.645], [1.161, 8.897, 4.944], [10.843, 6.811, 5.135], [8.006, 10.932, 9.166], [3.866, 5.538, 10.505], [3.014, 6.919, 8.193], [1.361, 5.688, 6.141], [0.736, 11.017, 6.815], [10.445, 8.839, 7.225], [5.817, 9.337, 5.87], [0.124, 7.187, 2.89], [9.105, 5.496, 3.212], [1.424, 4.973, 9.456], [0.916, 11.277, 3.967], [10.684, 6.944, 10.843], [4.659, 2.563, 3.589], [3.635, 0.936, 1.016], [5.834, 0.809, 5.23], [9.768, 9.254, 11.058], [10.089, 9.18, 4.213], [3.289, 10.18, 7.291], [3.73, 10.601, 4.408], [11.364, 6.887, 8.313], [10.683, 10.521, 9.261], [5.47, 11.362, 10.553], [9.02, 5.9, 6.834], [1.248, 2.12, 8.234], [7.876, 1.791, 10.312], [0.929, 2.642, 10.917], [2.181, 10.262, 1.746], [10.157, 3.47, 10.325], [3.173, 7.23, 5.396], [0.999, 1.777, 1.755], [5.661, 2.46, 8.764], [8.003, 4.243, 8.887], [8.886, 3.277, 1.13], [8.002, 10.847, 0.571], [10.711, 4.108, 7.631], [2.097, 2.743, 4.156], [1.727, 6.658, 0.514], [8.011, 7.331, 4.824], [9.503, 7.356, 1.55], [2.412, 0.054, 9.644], [10.492, 2.645, 2.893], [8.178, 5.595, 11.202], [3.436, 2.754, 10.34], [10.268, 0.984, 0.126], [9.112, 3.555, 5.152], [3.427, 1.164, 6.735], [6.724, 4.228, 6.334], [8.211, 1.352, 4.061], [6.181, 3.879, 10.979], [7.016, 3.32, 3.073], [4.735, 5.546, 2.954], [11.27, 4.6, 1.205], [2.016, 5.376, 3.518], [4.265, 4.503, 7.999], [9.506, 11.047, 5.93]], "Ta": [[2.41, 6.948, 9.979], [8.074, 3.668, 10.706], [8.363, 4.122, 7.04], [6.812, 9.752, 1.609], [4.69, 10.756, 6.178], [2.134, 0.351, 7.847], [4.669, 4.011, 9.832], [11.376, 6.427, 1.137], [2.28, 9.877, 3.51], [8.82, 3.724, 3.226], [6.251, 1.53, 3.562], [3.626, 4.229, 3.546], [9.259, 11.056, 10.573], [0.689, 1.738, 3.738], [10.995, 5.905, 6.874], [3.909, 6.157, 6.704], [0.403, 3.509, 9.18], [11.022, 9.829, 5.834], [1.411, 6.857, 4.496], [9.243, 1.447, 5.628], [8.643, 7.387, 11.127]]}}, "structure_relaxed_by_dft": {"cubic_cell_side_angstrom": 11.299, "positions_angstrom": {"Bi": [[7.37, 8.12, 6.814], [4.881, 2.761, 6.599], [3.975, 7.009, 1.39], [3.279, 10.115, 11.0]], "Nb": [[10.748, 8.618, 9.322], [2.626, 2.267, 0.6], [9.129, 7.767, 3.418], [10.7, 2.65, 0.796], [6.282, 0.559, 9.295]], "O": [[10.965, 1.561, 5.323], [8.632, 2.078, 7.246], [3.597, 7.899, 10.563], [2.728, 7.85, 3.05], [3.878, 4.56, 5.496], [5.814, 6.682, 6.796], [6.105, 0.142, 2.388], [7.588, 8.827, 2.609], [4.742, 9.146, 1.512], [5.394, 11.164, 7.84], [1.251, 8.607, 9.931], [8.897, 7.581, 9.104], [6.946, 8.297, 0.043], [3.237, 3.627, 1.661], [1.236, 8.943, 4.683], [10.731, 7.343, 5.191], [7.845, 10.754, 8.988], [3.77, 5.438, 10.46], [3.132, 6.856, 8.142], [0.968, 5.675, 5.974], [0.557, 10.648, 6.634], [10.345, 8.431, 7.253], [5.762, 9.252, 5.948], [0.088, 7.17, 2.891], [8.987, 5.58, 3.306], [1.519, 4.856, 9.354], [1.259, 11.295, 3.751], [10.641, 6.935, 10.735], [4.645, 2.539, 3.788], [3.498, 0.787, 1.016], [5.841, 0.805, 5.388], [9.615, 9.206, 10.88], [10.005, 9.371, 3.845], [3.064, 9.972, 7.071], [3.885, 10.466, 4.227], [0.441, 6.902, 8.466], [10.591, 10.515, 9.123], [5.536, 11.008, 10.732], [8.851, 5.952, 6.691], [0.996, 2.07, 7.994], [7.888, 1.654, 10.208], [0.936, 2.633, 10.785], [1.978, 9.923, 1.496], [10.036, 3.428, 10.217], [3.085, 7.131, 5.462], [1.016, 1.864, 1.751], [5.628, 2.355, 8.764], [7.843, 4.178, 8.774], [8.784, 3.278, 1.143], [7.964, 10.783, 0.556], [10.545, 4.414, 7.694], [2.053, 2.854, 4.218], [1.748, 6.568, 0.533], [7.998, 7.648, 4.843], [9.367, 7.309, 1.464], [2.287, 0.099, 9.37], [10.379, 2.623, 2.894], [8.099, 5.527, 11.041], [3.423, 2.652, 10.184], [10.198, 0.975, 0.166], [9.121, 3.443, 5.12], [3.262, 1.089, 6.533], [6.713, 3.979, 6.197], [8.14, 1.174, 4.127], [6.122, 3.758, 11.013], [7.004, 3.236, 3.152], [4.768, 5.485, 2.991], [11.132, 4.582, 1.224], [2.011, 5.367, 3.464], [4.407, 4.539, 7.979], [9.305, 10.661, 6.002]], "Ta": [[2.227, 6.803, 9.783], [7.993, 3.597, 10.591], [8.356, 4.084, 6.94], [6.576, 9.761, 1.383], [4.538, 10.606, 6.098], [1.924, 0.286, 7.605], [4.667, 3.954, 9.796], [11.273, 6.404, 1.151], [2.413, 9.773, 3.276], [8.778, 3.772, 3.237], [6.222, 1.474, 3.65], [3.613, 4.205, 3.543], [9.124, 11.069, 10.393], [0.73, 1.77, 3.726], [10.783, 6.295, 6.961], [4.083, 6.114, 6.68], [0.356, 3.485, 9.042], [10.813, 9.423, 5.649], [1.424, 6.872, 4.424], [9.176, 1.218, 5.681], [8.518, 7.339, 10.952]]}}, "run_times": ["melt and quench on the learned potential PET-MAD-S 1.6 (with VASP's single points, to correct its pressure), 6 runs (101 to 102 atoms): 7,052 to 9,235 s each on 4 vCPUs (AMD EPYC).", "r²SCAN+rVV10 relaxation in VASP, 6 runs (101 to 102 atoms): 521 to 1,737 s each on 16 vCPUs (AMD EPYC, Intel Xeon).", "r²SCAN response to a field in VASP, 4 runs (101 to 102 atoms): 2,071 to 2,838 s each on 16 vCPUs (AMD EPYC, Intel Xeon).", "r²SCAN response to a field in VASP (again, by damped steps, as the Born charges had missed their sum rule), 4 runs (101 to 102 atoms): 2,809 to 7,561 s each on 16 vCPUs (AMD EPYC, Intel Xeon).", "r²SCAN+rVV10 force constants in VASP, 4 runs (101 to 102 atoms): 496 to 1,234 s each on 16 vCPUs (AMD EPYC, Intel Xeon).", "r²SCAN+rVV10 elastic constants in VASP, 6 runs (101 to 102 atoms): 986 to 1,469 s each on 16 vCPUs (AMD EPYC, Intel Xeon).", "HSE06 levels in VASP, 4 runs (101 to 102 atoms): 363 to 550 s each on 16 vCPUs (AMD EPYC).", "r²SCAN optical spectrum in VASP, 4 runs (101 to 102 atoms): 606 to 1,057 s each on 16 vCPUs (AMD EPYC, Intel Xeon)."]}